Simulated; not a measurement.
{"formula": "Y2Ni4Ga3Al", "space_group": "P-4m2", "property": "Bader charges", "method": {"name": "r²SCAN, with Bader's analysis of the density", "program": "our DFT code", "known_error": "In our tests on over 100 crystals, our DFT code's and VASP's mean charges of an element differed by 0.01 e in the median, and by about 0.3 e at most, in perchlorates, where our DFT code's match a calculation with all the electrons."}, "notes": ["Sites are numbered by element in the order of the structure's list, and are given only where an element's atoms differ by 0.05 e or more.", "A Bader charge is not an oxidation state: in a salt it's usually smaller, and in an alloy it also counts how the atoms share the space.", "Our own script averages the atoms' charges, and gives any maximum of the density on a bond between two like atoms of a non-metal or metalloid to those atoms.", "Electrons between the atoms, as in an electride, count as an atom's unless the density has a maximum there."], "caution": "The crystal's structure or ground state is in some doubt; see the notes after the results.", "structure": {"cell": {"a": 4.011, "c": 9.963}, "sites": [["Y", "2g", 0, 0.5, 0.2473], ["Ni", "1a", 0, 0, 0], ["Ni", "1b", 0.5, 0.5, 0], ["Ni", "2g", 0, 0.5, 0.6355], ["Ga", "1c", 0.5, 0.5, 0.5], ["Ga", "2g", 0, 0.5, 0.8725], ["Al", "1d", 0, 0, 0.5]], "relaxed_in": "r²SCAN", "starting_structure": "a calculated one from the Alexandria database"}, "values": {"mean_charges_e": {"Y": 1.75, "Ni": -1.03, "Ga": -0.27, "Al": 1.41}, "charges_of_unlike_sites_e": {"Ni1": -0.52, "Ni2": -0.52, "Ni3": -1.53}, "mean_basin_volumes_Å3": {"Y": 15.2, "Ni": 17.7, "Ga": 16.7, "Al": 9.2}}, "ground_state": {"method": "r²SCAN", "program": "our DFT code", "energy_above_hull_meV_per_atom": 37, "magnetic_order": "antiferromagnetic", "kind_of_order_is_decided_in_this_method": false}, "notes_on_the_results": {"notes": ["The remaining notes are on the crystal's structure and ground state.", "The magnetic order is undecided, since the lowest states are too close to rank with confidence. DFT often gives a metal weak moments that the real one lacks, so this one's may not be real."]}, "run_times": {"this_property": ["Our DFT code, r²SCAN single point with Bader charges (20 atoms, 288 k-points, spin-polarised): 66 s on 16 vCPUs (AMD EPYC)."]}}